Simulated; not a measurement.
{"formula": "ScAg", "space_group": "Pm-3m", "property": "relaxed structure and ground state", "method": {"name": "RPBE", "program": "dft", "in_general": "The crystal is relaxed with density functional theory in a plane-wave PAW code, using RPBE, a GGA functional, with spin. DFT starts from a learned potential's guess (PET-MAD or PET-OMat) where that lies near the starting structure, and from the starting structure too where the guess goes far. A few collinear magnetic orders are tried wherever a moment survives, and the relaxation keeps the starting symmetry unless such an order lowers it. All this is at 0 K, for perfectly ordered crystals, without zero-point energy, spin–orbit coupling, a Hubbard U or long-range dispersion forces."}, "values": {"volume_Å3_per_atom": 21.05, "density_g_per_cm3": 6.03, "formation_energy_eV_per_atom": -0.27, "band_gap_eV": 0.0, "magnetic_order": "none"}, "structure": {"cell": {"a": 3.479}, "sites": [["Sc", "1a", 0, 0, 0], ["Ag", "1b", 0.5, 0.5, 0.5]], "relaxed_in": "RPBE", "starting_structure": "a measured one from the Crystallography Open Database", "before_relaxation": {"space_group": "Pm-3m", "cell": {"a": 3.412}, "sites": [["Sc", "1a", 0, 0, 0], ["Ag", "1b", 0.5, 0.5, 0.5]]}}, "measured": ["Measured at an unlisted temperature: a = 3.412 Å (Transactions of the Metallurgical Society of AIME 224, 1082, 1962; COD 1509537). The relaxed volume is 6.0% larger."], "notes_on_the_results": {"notes": ["Relaxed ScAg: space group Pm-3m, 2 atoms in the primitive cell, 21.05 Å³ per atom, 6.03 g/cm³", "Neighbours: Sc has 8 Ag at 3.01 Å and 6 Sc at 3.48 Å. Ag has 8 Sc at 3.01 Å and 6 Ag at 3.48 Å.", "Formation energy: −0.270 eV per atom, from hcp Sc (space group P6_3/mmc, ferromagnetic in RPBE, unlike the real metal) and fcc Ag (space group Fm-3m).", "Magnetism: no moments. No lower state came from starting with parallel or opposed spins.", "Band gap (RPBE): none, so it is a metal. The density of states at the Fermi level, averaged over about 0.1 eV, is 0.79 per eV per atom."]}, "run_times": {"this_calculation": ["RPBE single point, 13 runs: from 2 s (2 atoms, 1,372 k-points, light settings) to 9 s (4 atoms, 686 k-points, spin-polarised, light settings) on 4 vCPUs, summing to 61 s.", "RPBE relaxation, 2 runs (2 atoms): 7 s (2,916 k-points, 5 steps) and 7 s (5,324 k-points, 2 steps) on 4 vCPUs (Intel Xeon).", "RPBE single point with band energies (2 atoms, 11×11×11 k-mesh, bands at 190 k-points): 5 s on 4 vCPUs (Intel Xeon).", "Together these used 5.3 vCPU-minutes."]}}